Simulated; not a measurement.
{"formula": "AgSnGe2Se4", "space_group": "Fmm2", "property": "Bader charges", "method": {"name": "r²SCAN, with Bader's analysis of the density", "program": "our DFT code", "known_error": "In our tests on over 100 crystals, our DFT code's and VASP's mean charges of an element differed by 0.01 e in the median, and by about 0.3 e at most, in perchlorates, where our DFT code's match a calculation with all the electrons."}, "notes": ["A Bader charge is not an oxidation state: in a salt it's usually smaller, and in an alloy it also counts how the atoms share the space.", "Our own script averages the atoms' charges, and gives any maximum of the density on a bond between two like atoms of a non-metal or metalloid to those atoms.", "Electrons between the atoms, as in an electride, count as an atom's unless the density has a maximum there.", "The values leave out spin–orbit coupling."], "structure": {"cell": {"a": 7.91, "b": 11.386, "c": 8.221}, "sites": [["Ag", "4a", 0, 0, 0], ["Sn", "4a", 0, 0, 0.4972], ["Ge", "8b", 0.25, 0.25, 0.2574], ["Se", "8c", 0, 0.2499, 0.9655], ["Se", "8d", 0.2485, 0, 0.7389]], "relaxed_in": "r²SCAN", "starting_structure": "a calculated one from the Alexandria database"}, "values": {"mean_charges_e": {"Ag": 0.39, "Sn": 1.07, "Ge": 0.71, "Se": -0.72}, "mean_basin_volumes_Å3": {"Ag": 19.5, "Sn": 20.4, "Ge": 18.8, "Se": 26.9}}, "ground_state": {"method": "r²SCAN", "program": "our DFT code", "energy_above_hull_meV_per_atom": 73, "magnetic_order": "none"}, "run_times": {"this_property": ["Our DFT code, r²SCAN single point with Bader charges (8 atoms, 576 k-points): 58 s on 4 vCPUs (AMD EPYC)."]}}